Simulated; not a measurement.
{"formula": "NaMoTeO6", "space_group": "P-31c", "property": "effective masses", "method": {"name": "r²SCAN without spin–orbit coupling or phonons, as the bare bands' conductivity masses, averaged over each edge's carriers at 300 K", "program": "The DFT code and BoltzTraP2 26.3.1"}, "notes": ["A carrier's mass is the harmonic mean over directions.", "The distance to the next band is the least at one k-point, among the states within 0.1 eV of the edge.", "The masses are averaged over magnetic domains.", "Spin–orbit coupling on its heavy atoms can change the masses markedly.", "The moments are held in their order, which a real crystal may have lost at 300 K. Another order, even of nearly the same energy, can halve or double a heavy mass.", "Values are capped at 50 mₑ. A heavier mass is only rough, and the interpolation's noise can make it far too light.", "The remaining notes are on the crystal's structure and ground state.", "r²SCAN can choose the wrong magnetic order, or give one to a crystal that really has none."], "caution": "Some of these results are doubtful; see the notes after them.", "structure": {"cell": {"a": 5.264, "c": 10.179}, "sites": [["Na", "2b", 0, 0, 0], ["Mo", "2c", "1/3", "2/3", 0.25], ["Te", "2d", "2/3", "1/3", 0.25], ["O", "12i", 0.0022, 0.3907, 0.6434]], "relaxed_in": "r²SCAN", "starting_structure": "a calculated one from the Alexandria database"}, "values": {"electron_mass_mₑ": 3.8, "electron_masses_by_direction_mₑ": {"in the ab plane": 2.6, "along c": "over 50"}, "electron_density_of_states_mass_mₑ": 6.8, "effective_density_of_conduction_states_at_300_K_per_cm3": 4.5e+20, "distance_to_the_next_conduction_band_of_its_spin_eV": 0.01, "hole_mass_mₑ": 2.6, "hole_masses_by_direction_mₑ": {"in the ab plane": 1.7, "along c": "over 50"}, "hole_density_of_states_mass_mₑ": 5.2, "effective_density_of_valence_states_at_300_K_per_cm3": 3e+20, "distance_to_the_next_valence_band_of_its_spin_eV": 0.0}, "ground_state": {"method": "r²SCAN", "program": "dft", "energy_above_hull_meV_per_atom": 113, "magnetic_order": "antiferromagnetic", "kind_of_order_is_decided_in_this_method": false}, "notes_on_the_results": {"notes": ["Electrons: 2.58 mₑ in the ab plane and 68 along c, with a harmonic mean of 3.80. Their density-of-states mass, with all bands and valleys, is 6.81 mₑ. At the edge's own wavevector, the next band of its spin lies 0.05 eV higher. Among the states within 0.1 eV of the edge, that vertical distance falls to about 0.01 eV.", "Holes: 1.74 mₑ in the ab plane and 830 along c, with a harmonic mean of 2.61. Their density-of-states mass, with all bands and valleys, is 5.18 mₑ. At the edge's own wavevector, the next band of its spin lies 0.01 eV lower. Among the states within 0.1 eV of the edge, that vertical distance falls to zero.", "The gap of these bands, 0.53 eV, is well under HSE06's, 1.74, but HSE06 can overstate the gaps of such compounds, so either may be the nearer.", "The real crystal may be a metal, without these band edges.", "The magnetic cell is twice as large as the crystal's primitive cell. That folds the bands, so the next band can be the same one, brought from another wavevector.", "The remaining notes are on the crystal's structure and ground state.", "The magnetic order is undecided, since the states that were compared may fill their orbitals differently.", "In its magnetic order, a distortion shifts atoms by up to 0.02 Å, which is averaged out in the structure that is given.", "Without a U, the gap in r²SCAN of a compound with moments on an open d shell can be several times too narrow."], "on_the_method": {"known_error": "We have no test on magnets or on bands as narrow as its electrons', whose masses depend strongly on the functional, and whose real carriers often hop as small polarons."}}, "run_times": {"this_property": ["r²SCAN single point with band energies, 5 runs (36 atoms, 96 k-points, spin-polarised): from 1.7 min (bands at 68 k-points) to 7.7 min (bands at 320 k-points) on 16 vCPUs, summing to 24 min.", "BoltzTraP2, band interpolation and Boltzmann transport (36 atoms, 14 bands, 562 irreducible k-points): 8 s on 4 vCPUs (AMD EPYC).", "Together these used 6.5 vCPU-hours."]}}